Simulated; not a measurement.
{"formula": "MgCdSe2", "space_group": "R3m", "property": "effective masses", "method": {"name": "r²SCAN+rVV10 without spin–orbit coupling or phonons, as the bare bands' conductivity masses, averaged over each edge's carriers at 300 K", "program": "The DFT code and BoltzTraP2 26.3.1", "known_error": "In our tests against HSE06 with spin–orbit coupling, r²SCAN's mean masses were 8% off for the electrons of 12 semiconductors and 13% off for the holes of nine, which were mostly too light."}, "notes": ["A carrier's mass is the harmonic mean over directions.", "The distance to the next band is the least at one k-point, among the states within 0.1 eV of the edge.", "Spin–orbit coupling splits a degenerate valence top, and can make the holes' density-of-states mass lighter.", "The remaining notes are on the crystal's structure and ground state.", "The gap in r²SCAN+rVV10 is typically 20 to 30% too narrow, by our tests."], "values": {"electron_mass_mₑ": 0.16, "electron_masses_by_direction_mₑ": {"in the ab plane": 0.16, "along c": 0.18}, "electron_density_of_states_mass_mₑ": 0.16, "effective_density_of_conduction_states_at_300_K_per_cm3": 1.6e+18, "conduction_bottom_at": "Γ", "distance_to_the_next_conduction_band_eV": 1.9, "hole_mass_mₑ": 0.83, "hole_masses_by_direction_mₑ": {"in the ab plane": 0.59, "along c": 4.1}, "hole_density_of_states_mass_mₑ": 2.0, "effective_density_of_valence_states_at_300_K_per_cm3": 7.1e+19, "valence_top_at": "Γ", "distance_to_the_next_valence_band_eV": 0.0}, "structure": {"cell": {"a": 4.256, "c": 20.806}, "sites": [["Mg", "3a", 0, 0, 0], ["Cd", "3a", 0, 0, 0.4979], ["Se", "3a", 0, 0, 0.3709], ["Se", "3a", 0, 0, 0.8768]], "relaxed_in": "r²SCAN+rVV10", "starting_structure": "a calculated one from the Alexandria database"}, "ground_state": {"method": "r²SCAN+rVV10", "program": "dft", "energy_above_hull_meV_per_atom": 15, "magnetic_order": "none"}, "notes_on_the_results": {"notes": ["Two bands meet at the valence top."]}, "run_times": {"this_property": ["r²SCAN+rVV10 single point with band energies, 6 runs (4 atoms, 108 k-points): from 11 s (bands at 207 k-points) to 64 s (bands at 320 k-points) on 4 vCPUs, summing to 2.4 min.", "BoltzTraP2, band interpolation and Boltzmann transport (4 atoms, 4 bands, 657 irreducible k-points): 43 s on 4 vCPUs (AMD EPYC).", "Together these used 12 vCPU-minutes."]}}